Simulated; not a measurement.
{"formula": "HoNi2B2", "space_group": "C2/c", "property": "relaxed structure and formation energy", "method": {"name": "r²SCAN", "program": "our DFT code", "known_error": "On compounds of trivalent lanthanides with 4f in the core in our tests, it missed measured volumes by 1.5% and five formation enthalpies by 0.1 eV per atom on average. Its competing phases and elements may have used one too. Put on one zero, their energies agreed within 0.13 meV per atom in nine of ten, but about one magnetic run in fifty ended in another state."}, "notes": ["A learned potential took the relaxation's first steps, and DFT finished it. No distortion of lower symmetry was looked for, except any that an order of spins or orbitals brings, so the crystal may be unstable against one.", "The hull is built from a list of measured and predicted phases of these elements, in the same method. Most of those were relaxed by a learned potential and then loosely by DFT, which in a few left the potential's cell as it was.", "The states at the Fermi level are averaged over about 0.1 eV.", "Ho is calculated as trivalent, with its 4f electrons held in the core, so their moment and levels are left out. Its PAW file is pslibrary's, regenerated with an added f projector that was set by agreement with VASP.", "Holding 4f in the core leaves false steps in formation energy from one lanthanide to the next. The energy above the hull mostly cancels these steps. A frozen 4f shell overstates the lanthanides' contraction."], "values": {"formation_energy_eV_per_atom": -0.617, "energy_above_hull_meV_per_atom": 0, "band_gap_eV": 0.0, "states_at_fermi_level_per_eV_per_atom": 0.44, "unenhanced_sommerfeld_coefficient_mJ_per_K2_per_mol_of_atoms": 1.05, "density_g_per_cm3": 8.52, "volume_Å3_per_atom": 11.84, "magnetic_order_without_4f_moments": "none", "dimensions_of_bonding": 3, "is_polar": false, "nearest_neighbours_Å": {"B–B": 1.75, "Ni–B": 2.01, "Ho–B": 2.68}, "neighbours": {"Ho": "6 B (2 at 2.68, 2 at 2.78 and 2 at 2.85 Å), 10 Ni at 2.79 to 3.31 Å and 4 Ho (2 at 3.62 and 2 at 3.71 Å) [2 more B at 3.27 Å]", "Ni": "4 B (2 at 2.01, 1 at 2.02 and 1 at 2.05 Å), 2 Ni at 2.44 and 2.56 Å and 5 Ho at 2.79 to 3.31 Å [2 more Ni at 3.14 Å]", "B": "1 B at 1.75 Å, 4 Ni (2 at 2.01, 1 at 2.02 and 1 at 2.05 Å) and 3 Ho (1 at 2.68, 1 at 2.78 and 1 at 2.85 Å)"}, "lowest_mixture_of_other_formulas": [{"formula": "Ho2Ni3B6", "space_group": "Cmmm", "share_of_atoms": 0.616, "formation_energy_eV_per_atom": -0.638, "structure_is_from": "the Materials Project"}, {"formula": "Ho3Ni7B2", "space_group": "P6_3/mmc", "share_of_atoms": 0.288, "formation_energy_eV_per_atom": -0.535, "structure_is_from": "the Materials Project"}, {"formula": "HoNi4B", "space_group": "P6/mmm", "share_of_atoms": 0.096, "formation_energy_eV_per_atom": -0.497, "structure_is_from": "the Materials Project"}], "energy_above_that_mixture_meV_per_atom": -22}, "measured": ["Measured: volume 12.08 Å³/atom (diffraction)."], "structure": {"cell": {"a": 8.342, "b": 5.22, "c": 6.802, "beta": 126.89}, "sites": [["Ho", "4e", 0, 0.1194, 0.25], ["Ni", "8f", 0.1258, 0.4052, 0.7003], ["B", "8f", 0.1703, 0.3261, 0.0253]], "relaxed_in": "r²SCAN", "before_relaxation": {"source": "a calculated one from the Materials Project", "space_group": "C2/c", "cell": {"a": 8.346, "b": 5.204, "c": 6.823, "beta": 126.88}, "sites": [["Ho", "4e", 0, 0.1198, 0.25], ["Ni", "8f", 0.1258, 0.4049, 0.7001], ["B", "8f", 0.1703, 0.3268, 0.0246]]}}, "notes_on_the_results": {"notes": ["The formation energy is relative to hcp Ho (taken without spin, though weak 5d moments would lower that metal by about 20 meV per atom in r²SCAN with 4f frozen), ferromagnetic fcc Ni and α-rhombohedral B.", "Learned potentials relaxed some other structures of this formula and put them higher, and DFT didn't calculate them. The nearest is in space group I4/mmm, and is estimated to lie about 110 meV per atom higher.", "The relaxed crystal is itself among the listed phases, one from the Materials Project, and the Materials Project or the COD lists a sample in its space group.", "No lower state came from starting with parallel or opposed spins."]}, "run_times": {"relaxation_and_ground_state": ["The learned potential PET-OMat, first guess at the structure, which DFT may not use (10 atoms): 7 s on 4 vCPUs (AMD EPYC).", "Our DFT code, r²SCAN single point, 3 runs (10 atoms): from 12 s (294 k-points, light settings) to 13 s (300 k-points, light settings) on 4 vCPUs (AMD EPYC), summing to 38 s.", "Our DFT code, r²SCAN single point, 9 runs: from 8 s (10 atoms, 294 k-points, spin-polarised, light settings) to 19 s (20 atoms, 150 k-points, spin-polarised, light settings) on 16 vCPUs (AMD EPYC), summing to 1.9 min.", "Our DFT code, r²SCAN relaxation (10 atoms, 336 k-points, 7 steps): 15 s on 16 vCPUs (AMD EPYC).", "Our DFT code, r²SCAN single point with band energies (10 atoms, 384 k-points, bands at 467 k-points): 13 s on 16 vCPUs (AMD EPYC).", "Together these used 41 vCPU-minutes."]}}